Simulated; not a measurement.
{"formula": "As2Te2S", "space_group": "R-3m", "property": "vacancy", "of": {"defect": "Te vacancy", "charge": 0}, "method": {"name": "r²SCAN+rVV10 supercell, relaxed in a fixed cell", "program": "dft", "known_error": "In 25 pure metals the vacancy's energy was 0.3 eV from the measured one on average and up to 1.1 eV off, and five vacancies other than O's in compounds with a gap were 0.2 to 1.1 eV too low; no alloy or metallic compound was checked, and of magnetic compounds only two oxides, whose O vacancies were 0.3 and 0.9 eV too high."}, "notes": ["It is in a supercell of 60 atoms that repeats every 11.7 Å.", "Only the neutral defect was calculated, though in a crystal with a gap a charged one may cost less.", "The values leave out spin–orbit coupling.", "The remaining notes are on the crystal's structure and ground state.", "Without spin–orbit coupling, a narrow gap in r²SCAN+rVV10 of a compound of Sb, Te, Hg or Tl can be too wide as well as too narrow.", "With spin–orbit coupling a gap in r²SCAN+rVV10 is usually too narrow, so it needn't be nearer the real one than the gap without."], "caution": "Some of these results are doubtful; see the notes after them.", "values": {"formation_energy_with_its_atom_put_in_its_element_eV": 1.08, "the_same_with_no_atom_moved_eV": 2.0, "element_as": "trigonal Te (space group P3_121)", "change_of_net_moment_muB": 0.0}, "structure": {"cell": {"a": 3.903, "c": 29.137}, "sites": [["As", "6c", 0, 0, 0.3868], ["Te", "6c", 0, 0, 0.224], ["S", "3a", 0, 0, 0]], "relaxed_in": "r²SCAN+rVV10", "starting_structure": "a calculated one from the Alexandria database"}, "ground_state": {"method": "r²SCAN+rVV10", "program": "dft", "energy_above_hull_meV_per_atom": 31, "magnetic_order": "none"}, "notes_on_the_results": {"notes": ["The energy with no atom moved is rough, since it adds the gain by relaxing as found on the relaxation's coarser k-points.", "Relaxing moves the nearest atoms: 3 As by between 0.53 Å inwards and 0.24 Å outwards. The distances that shorten by 0.4 Å or more, to under 3.6 Å, are 2 As–S from 2.74 to 2.27 Å and 1 As–As from 3.90 to 2.64 Å.", "The crystal's gap in r²SCAN+rVV10 is 0.76 eV, and the vacancy leaves no level deep in it, and no free electrons or holes.", "The final run's finer k-points lowered the vacancy's energy by 0.09 eV, which is included. One As lies 8.3 Å away, about as far as the supercell reaches, yet its bond to one S, which is 6.8 Å from the defect, goes from 2.72 to 2.50 Å. So the distortion may be that of the defect and its copies together, and a lone one's may differ. A learned potential (PET-OMat) gave DFT its first guess. It also pushed the atoms around this vacancy to look for other minima, and the lowest that it reached in that way led DFT to the form that counts. Such a search can miss a still lower one. Also relaxed: the same site from its first guess, 0.08 eV higher (its largest move is As's 0.49 Å, its shortest new contact is As–S at 2.24 Å and its highest filled level lies about 0.2 eV above the valence band).", "The crystal lies above a mixture that has elemental Te, so Te's chemical potential in it may be above the element's, which would raise the energy by as much."]}, "run_times": {"this_property": ["The learned potential PET-OMat, relaxations of a supercell with a vacancy (59 atoms, 1 defect position): 37 s on 16 vCPUs (AMD EPYC).", "r²SCAN+rVV10 relaxation in a fixed cell, 4 runs (8 k-points): from 2.5 min (59 atoms, 10 steps) to 3.2 min (59 atoms, 12 steps) on 16 vCPUs (Intel Xeon), summing to 11 min.", "r²SCAN+rVV10 single point, 10 runs: from 44 s (59 atoms, 8 k-points) to 3.1 min (59 atoms, 30 k-points) on 16 vCPUs, summing to 17 min.", "r²SCAN+rVV10 single point, 2 runs (5 atoms): 4 s (96 k-points) and 13 s (360 k-points) on 4 vCPUs (AMD EPYC).", "Together these used 7.7 vCPU-hours.", "Its runs, timed or not, include those on the perfect crystal, but not any shared ones behind its element's energy."]}}